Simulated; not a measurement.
{"formula": "LiGa4VO8", "space_group": "C2/m", "property": "magnetic ground state among collinear orders", "method": {"name": "r²SCAN+U (U = 1 eV on V)", "program": "dft", "known_error": "On oxides and halides with a U in our tests, it told rightly whether a magnet has a net moment or is an antiferromagnet in 158 of 184, missed measured ordered moments by 0.3 μB on average, and gave an order to 10 of 11 that really have none. Its competing phases and elements may have used any of our builds. Put on one zero, their energies agreed within 0.13 meV per atom in nine of ten, but about one magnetic run in fifty ended in another state."}, "notes": ["The moments are spins alone, and a site's is that within a sphere whose radius is about 0.4 of its atom's shortest bond.", "In our tests on oxides, the gap in r²SCAN with a U missed measured ones by 0.5 eV on average, and was about as often too wide as too narrow."], "caution": "Some of these results are doubtful; see the notes after them.", "structure": {"cell": {"a": 9.982, "b": 5.86, "c": 5.745, "beta": 123.98}, "sites": [["Li", "2a", 0, 0, 0], ["Ga", "4e", 0.25, 0.25, 0], ["Ga", "4i", 0.3824, 0, 0.6212], ["V", "2c", 0, 0, 0.5], ["O", "4i", 0.2489, 0, 0.2297], ["O", "4i", 0.2496, 0, 0.7599], ["O", "8j", 0.0118, 0.2404, 0.7537]], "relaxed_in": "r²SCAN+U (U = 1 eV on V)", "starting_structure": "a calculated one, made by putting other elements into a structure from the Materials Project or the Crystallography Open Database and relaxing it with the learned potential PET-OMat"}, "values": {"magnetic_order": "antiferromagnetic", "kind_of_order_is_decided_in_this_method": true, "net_moment_μB_per_formula_unit": 0.0, "site_moments_μB": {"V": [1.54, -1.54]}, "list_of_orders": [{"order": "the ground state's order (spins opposed in none of the V–V pairs at 5.74 Å and all at 5.79 Å)", "energy_meV_per_magnetic_atom": -3.0}, {"order": "spins opposed in all of the V–V pairs at 5.74 Å and none at 5.79 Å", "energy_meV_per_magnetic_atom": -1.8}, {"order": "spins opposed in none of the V–V pairs at 5.74 Å and half at 5.79 Å", "energy_meV_per_magnetic_atom": -1.5}, {"order": "spins opposed in all of the V–V pairs at 5.74 Å and half at 5.79 Å", "energy_meV_per_magnetic_atom": -1.4}, {"order": "parallel spins", "energy_meV_per_magnetic_atom": 0}]}, "ground_state": {"method": "r²SCAN+U", "program": "dft", "energy_above_hull_meV_per_atom": 16}, "notes_on_the_results": {"notes": ["By their coarse meshes of k-points, the list's energies can be several meV off.", "Spins are parallel out to 5.74 Å, and opposed in all of the V–V pairs at 5.79 Å and in 2/3 at 5.87 Å. The spins form alternating (100) layers, 4.1 Å apart.", "This is the lowest state found from seven collinear starts. The list's distances and energies, per V, are from rougher runs with fewer k-points, on the structure relaxed from parallel spins. With the full k-points, and relaxed only where that promised a gain, this state lies 3.0 meV per V below parallel spins. Relaxing this order promised next to no gain, so its structure is the one to which the parallel start relaxed. The list leaves out further states, from −1.2 up.", "The electrons with a U may settle in several states, and this is the lowest that a search found in this cell."]}}